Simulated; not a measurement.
{"formula": "Sc2RhGa2", "space_group": "C2/m", "property": "relaxed structure and formation energy", "method": {"name": "r²SCAN", "program": "dft", "known_error": "On alloys and other crystals with few anions or none in our tests, it missed measured formation enthalpies by 0.05 eV per atom and volumes by 1.5% on average. Its competing phases and elements may have used any of our builds. Put on one zero, their energies agreed within 0.13 meV per atom in nine of ten, but about one magnetic run in fifty ended in another state."}, "notes": ["DFT took every step of the relaxation. No distortion of lower symmetry was looked for, except any that an order of spins or orbitals brings, so the crystal may be unstable against one.", "The hull is built from a list of measured and predicted phases of these elements, in the same method. Most of those were relaxed by a learned potential and then loosely by DFT, which in a few left the potential's cell as it was.", "In our tests the cohesive energies of 22 transition metals missed by 0.4 eV per atom on average, and a compound carries its elements' errors in proportion.", "The states at the Fermi level are averaged over about 0.1 eV.", "A label such as Sc1 counts that element's sites, in the structure's order.", "The formation energy is relative to hcp Sc (ferromagnetic in r²SCAN, unlike the real metal; the moments lower that metal by about 40 meV per Sc atom), fcc Rh and α-Ga.", "Our list of phases has no other structure of this formula, so none was compared."], "caution": "Some of these results are doubtful; see the notes after them.", "structure": {"cell": {"a": 10.345, "b": 3.837, "c": 10.185, "beta": 115.12}, "sites": [["Sc", "4i", 0.003, 0, 0.3251], ["Sc", "4i", 0.189, 0, 0.1225], ["Rh", "4i", 0.2896, 0, 0.668], ["Ga", "4i", 0.3603, 0, 0.449], ["Ga", "4i", 0.467, 0, 0.1074]], "relaxed_in": "r²SCAN", "before_relaxation": {"source": "a calculated one from the Alexandria database", "space_group": "C2/m", "cell": {"a": 10.351, "b": 3.848, "c": 10.271, "beta": 114.64}, "sites": [["Sc", "4i", 0.0016, 0, 0.3244], ["Sc", "4i", 0.1884, 0, 0.1223], ["Rh", "4i", 0.2915, 0, 0.672], ["Ga", "4i", 0.3596, 0, 0.4502], ["Ga", "4i", 0.4639, 0, 0.1059]]}}, "values": {"formation_energy_eV_per_atom": -0.802, "energy_above_hull_meV_per_atom": 63, "cohesive_energy_eV_per_atom": 4.64, "band_gap_eV": 0.0, "states_at_fermi_level_per_eV_per_atom": 0.55, "unenhanced_sommerfeld_coefficient_mJ_per_K2_per_mol_of_atoms": 1.29, "density_g_per_cm3": 6.03, "volume_Å3_per_atom": 18.3, "magnetic_order": "none", "dimensions_of_bonding": 3, "is_polar": false, "nearest_neighbours_Å": {"Rh–Ga": 2.44, "Ga–Ga": 2.55, "Sc–Rh": 2.81, "Sc–Ga": 2.83}, "neighbours": {"Sc1": "7 Ga at 2.83 to 3.36 Å, 3 Rh (2 at 2.86 and 1 at 3.06 Å) and 4 Sc (1 at 3.37, 2 at 3.58 and 1 at 3.59 Å) [1 more Rh at 3.49 Å]", "Sc2": "2 Rh at 2.81 Å, 6 Ga at 2.93 to 3.03 Å and 4 Sc (1 at 3.37, 2 at 3.58 and 1 at 3.64 Å)", "Rh": "4 Ga (2 at 2.44, 1 at 2.59 and 1 at 2.63 Å) and 5 Sc (2 at 2.81, 2 at 2.86 and 1 at 3.06 Å)", "Ga1": "3 Rh (2 at 2.44 and 1 at 2.63 Å), 1 Ga at 2.62 Å and 5 Sc (2 at 2.87, 2 at 3.01 and 1 at 3.03 Å)", "Ga2": "1 Ga at 2.55 Å, 1 Rh at 2.59 Å and 7 Sc at 2.83 to 2.95 Å"}, "shortest_distances_of_other_pairs_Å": {"Rh–Rh": 3.7}, "lowest_mixture_of_other_formulas": [{"formula": "Sc3RhGa5", "space_group": "P-62m", "share_of_atoms": 0.6, "formation_energy_eV_per_atom": -0.812, "structure_is_by_analogy": true}, {"formula": "ScRh", "space_group": "Pm-3m", "share_of_atoms": 0.267, "formation_energy_eV_per_atom": -1.075, "structure_is_from": "the Materials Project"}, {"formula": "ScGa", "space_group": "Cmcm", "share_of_atoms": 0.133, "formation_energy_eV_per_atom": -0.683, "structure_is_from": "the Materials Project"}], "energy_above_that_mixture_meV_per_atom": 63, "lower_form_from_a_second_start": {"space_group": "C2/m", "cell": {"a": 10.335, "b": 4.082, "c": 9.747, "beta": 116.93}, "sites": [["Sc", "4i", 0.0044, 0, 0.3277], ["Sc", "4i", 0.1815, 0, 0.1152], ["Rh", "4i", 0.277, 0, 0.644], ["Ga", "4i", 0.3616, 0, 0.4387], ["Ga", "4i", 0.4745, 0, 0.1159]]}}, "notes_on_the_results": {"notes": ["Started from a learned potential's guess instead, DFT relaxes the crystal into another form, with space group C2/m and 18.33 Å³ per atom, which is 3 meV per atom lower.", "Neighbours in that form: Sc1 has 7 Ga at 2.82 to 3.34 Å, 4 Rh (2 at 2.96, 1 at 3.04 and 1 at 3.09 Å) and 4 Sc (1 at 3.33, 1 at 3.40 and 2 at 3.65 Å). Sc2 has 6 Ga at 2.84 to 3.03 Å, 2 Rh at 2.99 Å and 7 Sc at 3.33 to 3.85 Å. Rh has 4 Ga (2 at 2.41, 1 at 2.52 and 1 at 2.57 Å) and 6 Sc at 2.96 to 3.09 Å. Ga1 has 3 Rh (2 at 2.41 and 1 at 2.52 Å), 1 Ga at 2.55 Å and 5 Sc (1 at 2.84, 2 at 2.90 and 2 at 2.99 Å). Ga2 has 1 Ga at 2.54 Å, 1 Rh at 2.57 Å and 7 Sc at 2.82 to 3.03 Å. The shortest Rh–Rh distance is 3.31 Å.", "The other values and the later notes are of the crystal, and not of that form.", "No lower state came from starting with parallel or opposed spins."]}, "run_times": {"relaxation_and_ground_state": ["The learned potential PET-MAD, first guess at the structure, which DFT may not use (10 atoms): 11 s on 4 vCPUs (AMD EPYC).", "r²SCAN single point, 5 runs (10 atoms): from 13 s (48 k-points, spin-polarised) to 17 s (64 k-points, spin-polarised) on 4 vCPUs (AMD EPYC), summing to 71 s.", "r²SCAN single point, 18 runs: from 7 s (10 atoms, 200 k-points, spin-polarised, light settings) to 23 s (20 atoms, 100 k-points, spin-polarised, light settings) on 16 vCPUs, summing to 3.9 min.", "r²SCAN relaxation, 3 runs (10 atoms): from 9 s (98 k-points, 5 steps) to 16 s (240 k-points, 7 steps) on 16 vCPUs (AMD EPYC), summing to 38 s.", "r²SCAN single point with band energies (10 atoms, 240 k-points, bands at 333 k-points): 31 s on 16 vCPUs (AMD EPYC).", "Together these used 86 vCPU-minutes."]}}